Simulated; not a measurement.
{"formula": "UTe2Br2", "space_group": "P-1", "property": "magnetic ground state among collinear orders", "method": {"name": "r²SCAN+rVV10", "program": "dft", "known_error": "On compounds of Ce, Yb and the actinides in our tests, it told rightly whether a magnet has a net moment or is an antiferromagnet in 29 of 41, and gave moments to 30 of 43 that have no magnetic order. Its competing phases and elements may have used any of our builds. Put on one zero, their energies agreed within 0.13 meV per atom in nine of ten, but about one magnetic run in fifty ended in another state."}, "notes": ["The moments are spins alone, and a site's is that within a sphere whose radius is about 0.4 of its atom's shortest bond.", "The values with spin–orbit coupling rest on a further run, with no atom moved and the spins started along c. All the others leave it out. A small change in an actinide's spin doesn't show that the coupling matters little.", "A partly filled 5f shell has several states in r²SCAN, and a calculation can end in one that is up to 0.1 eV per atom above the lowest, with another gap and another ranking of the magnetic orders.", "The moments on uranium are the spins alone, without the orbital moment, which opposes the spin and is usually as large or larger. The real moments on uranium, and their order, may be quite different, or they may vanish.", "r²SCAN puts the filled 5f levels of uranium too high and the empty ones too low, so the real gap may be much wider than r²SCAN's, as it was by 1.5 to 2 eV in our tests of three dioxides."], "caution": "Some of these results are doubtful; see the notes after them.", "structure": {"cell": {"a": 7.257, "b": 7.825, "c": 7.801, "alpha": 67.9, "beta": 67.41, "gamma": 62.08}, "sites": [["U", "2i", 0.1474, 0.2002, 0.0006], ["Te", "2i", 0.1071, 0.5865, 0.6574], ["Te", "2i", 0.2659, 0.4647, 0.1333], ["Br", "2i", 0.1715, 0.9867, 0.7578], ["Br", "2i", 0.4051, 0.8684, 0.2419]], "relaxed_in": "r²SCAN+rVV10", "starting_structure": "a calculated one from the Alexandria database"}, "values": {"magnetic_order": "antiferromagnetic", "kind_of_order_is_decided_in_this_method": true, "net_moment_μB_per_formula_unit": 0.0, "site_moments_μB": {"U": [2.16, -2.16]}, "with_spin_orbit": {"sizes_of_spin_moments_μB": {"U": 2.02}}, "without_it_on_the_same_k_points": {"sizes_of_spin_moments_μB": {"U": 2.16}}, "list_of_orders": [{"order": "the ground state's order (spins opposed in all of the U–U pairs at 4.11 Å, none at 4.55 Å, none at 4.58 Å and none at 7.12 Å)", "energy_meV_per_magnetic_atom": -9.2}, {"order": "spins opposed in all of the U–U pairs at 4.11 Å, none at 4.55 Å, none at 4.58 Å and all at 7.12 Å", "energy_meV_per_magnetic_atom": -8.1}, {"order": "spins opposed in all of the U–U pairs at 4.11 Å, none at 4.55 Å, all at 4.58 Å and none at 7.12 Å", "energy_meV_per_magnetic_atom": -7.8}, {"order": "spins opposed in all of the U–U pairs at 4.11 Å, all at 4.55 Å, none at 4.58 Å and all at 7.12 Å", "energy_meV_per_magnetic_atom": -7.6}, {"order": "parallel spins", "energy_meV_per_magnetic_atom": 0}]}, "ground_state": {"method": "r²SCAN+rVV10", "program": "dft", "energy_above_hull_meV_per_atom": 32}, "notes_on_the_results": {"notes": ["By their coarse meshes of k-points, the list's energies can be several meV off.", "Spins are opposed in all of the U–U pairs at 4.14 Å and in none at 4.55 Å. The spins form alternating (2 −1 0) layers, 2.5 Å apart.", "This is the lowest state found from 22 collinear starts. The list's distances and energies, per U, are from rougher runs with fewer k-points, on the structure relaxed from parallel spins. With the two compared states relaxed and with the full k-points, this state lies 10.2 meV per U below parallel spins. The list leaves out further states, from −7.3 up."]}}